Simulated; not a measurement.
{"material": "HfO2 with Mg on 3.12% of the cation sites and Mo on 3.12% of the cation sites, stress-free", "series": ["Fluorite oxides with 1 Mg on cation sites and 1 Mo on cation sites, in a cell of 32 formula units, stress-free: the host changes", "HfO2 with 1 X on cation sites and 1 Mo on cation sites, in a cell of 32 formula units, stress-free: the element X changes", "HfO2 with n Mg on cation sites and n Mo on cation sites, in a cell of 32 formula units, stress-free: the number n changes"], "method": "Plane-wave PAW DFT in our DFT code, with static nuclei, in a neutral periodic cell of 32 formula units, Hf30MgMoO64. Structures were searched with the learned potential PET-MAD, which also proposed the steps, and relaxed on r²SCAN+rVV10's forces at the k-point (¼, ¼, ¼). Values in r²SCAN, PBEsol and LDA are each relaxed again in that functional, on its own lattice, and HSE06's are single points on the r²SCAN+rVV10 structures. Energies, gaps and charges are taken on four k-points that include Γ, after a search for lower electronic states, which also tries spin in the main method, and in the others if the gap is narrow. A gap is between the last filled and the first empty level there, a defect's included. The smooth cutoff is centred at 570 eV, or 510 eV in HSE06. The cell's edges are free and its angles held. The polar phase's long axis is a, its polar and spacer layers alternate along b, and its polar axis is c. Space groups are those of the pure oxides. The starting state was tested for a plateau by relaxing its atoms further, towards 0.001 eV/Å, and then its cell if they moved, and any fall of over 0.5 meV per formula unit was kept. The reversed states and any minimum on a route weren't tested so. The cations are in one fixed quasi-random arrangement. Coordinations are Hoppe's effective ones, with their weighted bond lengths. The dopants' and vacancies' sites aren't searched again in the reversed state, so it can differ in energy. Uniform reversal is a climbing elastic band on which the rows of anions along c are held in step, as is the ions' net shift along a and b. The atoms are otherwise free. A barrier is its top over the starting state. That top wasn't tested for a second unstable direction, so a lower way may lie beside it. The polarisation is half the charge that a reversal moves along c, by Berry phases. Those phases, and the images' and the reversed state's energies, are at (¼, ¼, ¼). The steepest slope is the field along c at which the band's own path would run downhill throughout. Nothing is relaxed in a field, so it only estimates the intrinsic coercive field. Real films switch by nuclei and moving walls, at lower fields. The free path holds no atoms, and its barrier depends on the cell's size. It was searched with PET-MAD, on which its way between the saddles rests. The other methods have only the saddle that is highest in the main one.", "known_errors": ["The checks against measurements give mean differences, for r²SCAN+rVV10 unless another method is named. Our marks were set beforehand. A value's is in brackets, and changes between compositions or stresses have to be within 50% of their size, with 80% going the right way.", "The polarisation by the tetragonal route, against spontaneous ones inferred from Y-doped HfO2 films: 12% off on 3 values (mark 20%). This met our marks.", "That polarisation, against √3 times the remanent one of (111) HfO2 films with Ce, Y or Zr: 2.1 times as large on 5 values (mark 20%); the changes are 46% off; 2 of 2 go the right way. This missed our marks. A remanent value counts only the part of a film that is polar and switches.", "The steepest slope of a uniform reversal's energy against its polarisation, on the route where it's least, against the coercive fields along c of (111) HfO2 films with Ce, Y or Zr: 7.7 times as large on 5 values (mark 50%). This missed our marks. Films switch by nuclei and moving walls.", "Barriers have no measured values. Other dopants weren't checked, nor the effects of vacancies or strain.", "VASP's r²SCAN+rVV10 differs by 4% on 22 barriers (of 74 meV per formula unit on average).", "In undoped crystals, on 24 barriers (of 106 meV per formula unit on average), the differences from the RPA are 5% for r²SCAN+rVV10, 7% for r²SCAN, 5% for PBEsol, 9% for LDA and 12% for HSE06.", "The free path is searched twice, the second time harder, and the lower sound one is kept. ", "Our DFT code warns that the Berry phases' mesh is coarse, but 2×2×4 k-points changed 15 polarisations by 0.3% at most.", "Another quasi-random arrangement of the dopants changed 48 uniform barriers by 11% on average, and 37 meV per formula unit at most."], "starting_state": {"r²SCAN+rVV10": {"a_b_c_A": [5.227, 5.009, 5.039], "volume_per_cation_site_A3": 32.98, "by_element": {"Mg": {"coordination": 6.3, "bond_A": 2.157, "bader_charge_e": 1.78}, "Hf": {"bond_A": 2.127, "bader_charge_e": 2.73}, "Mo": {"coordination": 6.2, "bond_A": 1.965, "bader_charge_e": 2.85}, "O": {"coordination": 3.4, "bond_A": 2.119, "bader_charge_e": -1.35}}, "mean_anion_shifts_from_fluorite_A": {"tetragonal_along_a": 0.354, "polar_along_c": 0.282, "antipolar_along_c": 0.285}}, "gap_eV": {"r²SCAN+rVV10": 1.97, "HSE06": 2.95}}, "uniform_reversal": {"by the tetragonal structure": {"motion": "The threefold oxygens go back through their fluorite sites, and the same layers end polar.", "barrier_meV_per_formula_unit": {"r²SCAN+rVV10": 64.0, "r²SCAN": 59.8, "PBEsol": 60.4, "LDA": 61.7, "HSE06": 53.4}, "polarisation_uC_per_cm2": {"r²SCAN+rVV10": 53.5, "r²SCAN": 51.0, "PBEsol": 53.7, "LDA": 56.6}, "steepest_slope_as_a_field_there_and_back_MV_per_cm": {"r²SCAN+rVV10": [14.6, 14.7], "r²SCAN": [12.6, 15.4], "PBEsol": [14.1, 15.4], "LDA": [15.4, 15.7]}, "reversed_state's_energy_meV_per_formula_unit": {"r²SCAN+rVV10": -1.5, "r²SCAN": -1.9, "PBEsol": -1.2, "LDA": -0.8}, "r²SCAN+rVV10": {"tetragonal_minimum": "yes", "anions'_mean_travel_against_the_cations_A": 0.563, "effective_charge_of_an_anion_over_that_travel_e": -1.96, "images": {"charge_switched_uC_per_cm2": [0.0, 8.1, 16.1, 25.2, 36.2, 46.2, 57.4, 67.1, 74.3, 84.4, 92.1, 99.5, 107.1], "energy_meV_per_formula_unit": [0.0, 9.9, 32.6, 55.4, 64.0, 58.7, 52.7, 57.6, 60.7, 49.1, 27.6, 7.3, -1.5], "largest_force_left_eV_per_A": 0.07}}, "top": {"r²SCAN+rVV10": {"a_b_c_A": [5.212, 5.044, 5.051], "volume_per_cation_site_A3": 33.2, "by_element": {"Mg": {"coordination": 5.3, "bond_A": 2.099, "bader_charge_e": 1.77}, "Hf": {"coordination": 6.3, "bond_A": 2.122, "bader_charge_e": 2.73}, "Mo": {"coordination": 4.4, "bond_A": 1.847, "bader_charge_e": 2.85}, "O": {"coordination": 3.1, "bond_A": 2.106, "bader_charge_e": -1.35}}, "mean_anion_shifts_from_fluorite_A": {"tetragonal_along_a": 0.306, "polar_along_c": 0.087, "antipolar_along_c": 0.083}}, "gap_eV": {"r²SCAN+rVV10": 2.48, "HSE06": 3.47}}}, "with the layers changing roles": {"motion": "The spacer layers turn polar as the polar ones turn into spacers. Halfway is the Pbcn structure, or the tetragonal one where the antipolar shift vanishes.", "barrier_meV_per_formula_unit": {"r²SCAN+rVV10": 71.5, "r²SCAN": 43.8, "PBEsol": 70.0, "LDA": 114.6, "HSE06": 28.8}, "HSE06_along_the_band": {"about": "The r²SCAN+rVV10 top is image 8, where the start is 0. HSE06 was run on each inner image whose r²SCAN+rVV10 energy over the start is positive and exceeds 80% of HSE06's at that top, and its highest counts as its top. Its own path wasn't relaxed.", "energy_by_image_meV_per_formula_unit": {"2": 20.4, "3": 28.8, "4": 23.8, "5": 0.1, "6": -19.2, "7": 0.0, "8": 25.7, "9": 28.7, "10": 17.5}}, "another_way": "In r²SCAN+rVV10 this band keeps an antipolar shift halfway, as the Pbcn structure does. A second band to the same state, begun by the tetragonal structure, has a barrier of 68.2 meV per formula unit. So this route's other values aren't for the lowest way to that state.", "polarisation_uC_per_cm2": {"r²SCAN+rVV10": 53.4, "r²SCAN": 50.8, "PBEsol": 53.6, "LDA": 56.5}, "steepest_slope_as_a_field_there_and_back_MV_per_cm": {"r²SCAN+rVV10": [13.0, 13.1], "r²SCAN": [17.9, 17.6], "PBEsol": [12.9, 12.6], "LDA": [17.2, 17.6]}, "reversed_state's_energy_meV_per_formula_unit": {"r²SCAN+rVV10": -1.1, "r²SCAN": -1.4, "PBEsol": -0.8, "LDA": -0.7}, "antipolar_shift_near_halfway_A": {"r²SCAN+rVV10": 0.4, "r²SCAN": 0.41, "PBEsol": 0.4, "LDA": 0.37}, "r²SCAN+rVV10": {"anions'_mean_travel_against_the_cations_A": 0.561, "effective_charge_of_an_anion_over_that_travel_e": -1.96, "images": {"charge_switched_uC_per_cm2": [0.0, 10.4, 21.6, 31.8, 39.7, 48.9, 53.6, 58.8, 67.6, 75.7, 85.9, 96.9, 106.8], "energy_meV_per_formula_unit": [0.0, 13.8, 42.9, 64.2, 70.2, 60.2, 49.9, 60.1, 71.6, 63.7, 40.3, 11.7, -1.1], "largest_force_left_eV_per_A": 0.07}}, "top": {"r²SCAN+rVV10": {"a_b_c_A": [5.511, 4.978, 5.116], "volume_per_cation_site_A3": 35.09, "by_element": {"Mg": {"coordination": 5.9, "bond_A": 2.107, "bader_charge_e": 1.77}, "Hf": {"coordination": 5.8, "bond_A": 2.083, "bader_charge_e": 2.73}, "Mo": {"coordination": 5.4, "bond_A": 1.895, "bader_charge_e": 2.9}, "O": {"coordination": 2.9, "bond_A": 2.073, "bader_charge_e": -1.35}}, "mean_anion_shifts_from_fluorite_A": {"tetragonal_along_a": 0.49, "polar_along_c": -0.082, "antipolar_along_c": 0.32}}, "gap_eV": {"r²SCAN+rVV10": 2.53, "HSE06": 3.53}}}, "across the cation planes": {"motion": "The threefold oxygens go on through a plane of cations, by the Pbcm structure. That moves charge the opposite way to the other two routes.", "barrier_meV_per_formula_unit": {"r²SCAN+rVV10": 160.0, "r²SCAN": 173.3, "PBEsol": 161.1, "LDA": 156.8, "HSE06": 189.1}, "polarisation_uC_per_cm2": {"r²SCAN+rVV10": 69.0, "r²SCAN": 70.8, "PBEsol": 68.8, "LDA": 68.1}, "steepest_slope_as_a_field_there_and_back_MV_per_cm": {"r²SCAN+rVV10": [17.8, 17.8], "r²SCAN": [18.7, 18.9], "PBEsol": [18.5, 18.8], "LDA": [19.2, 20.2]}, "reversed_state's_energy_meV_per_formula_unit": {"r²SCAN+rVV10": -1.0, "r²SCAN": -1.3, "PBEsol": -0.7, "LDA": -0.5}, "r²SCAN+rVV10": {"anions'_mean_travel_against_the_cations_A": 0.699, "effective_charge_of_an_anion_over_that_travel_e": -2.03, "images": {"charge_switched_uC_per_cm2": [0.0, 8.4, 19.5, 33.7, 50.6, 69.4, 87.7, 104.1, 118.3, 129.5, 138.0], "energy_meV_per_formula_unit": [0.0, 10.5, 44.3, 95.8, 141.8, 160.0, 141.7, 94.8, 43.2, 9.5, -1.0], "largest_force_left_eV_per_A": 0.07}}, "top": {"r²SCAN+rVV10": {"a_b_c_A": [5.247, 4.958, 4.952], "volume_per_cation_site_A3": 32.2, "by_element": {"Mg": {"bond_A": 2.126, "bader_charge_e": 1.77}, "Hf": {"coordination": 6.2, "bond_A": 2.115, "bader_charge_e": 2.72}, "Mo": {"coordination": 5.6, "bond_A": 1.922, "bader_charge_e": 2.84}, "O": {"coordination": 3.1, "bond_A": 2.094, "bader_charge_e": -1.35}}, "mean_anion_shifts_from_fluorite_A": {"tetragonal_along_a": 0.368, "polar_along_c": 0.621, "antipolar_along_c": 0.62}}, "gap_eV": {"r²SCAN+rVV10": 2.01, "HSE06": 2.97}}}}, "easiest_uniform_route": {"r²SCAN+rVV10": "by the tetragonal structure", "r²SCAN": "with the layers changing roles", "PBEsol": "by the tetragonal structure", "HSE06": "with the layers changing roles", "note": "r²SCAN+rVV10 counts the second band with the layers changing roles. The other methods have only the first bands."}, "lowest_free_path_found": {"search": "PET-MAD relaxed 14 paths, towards 3 reversed states. The one that was kept, by its r²SCAN+rVV10 top, began as the route by the tetragonal structure, taken as a moving front. It has 2 high summits in PET-MAD, of which r²SCAN+rVV10 refined 2. No path began from the second, lower band with the layers changing roles, which might have led to a lower one.", "barrier_meV_per_formula_unit": {"r²SCAN+rVV10": 55.2, "PBEsol": 51.4, "LDA": 53.0}, "r²SCAN+rVV10": {"barrier_eV_per_cell": 1.77, "barrier_over_the_lowest_uniform_one": 0.86, "rows_of_oxygen_at_the_top": {"under a fifth of the way": 0, "on their way": 8, "over four fifths of the way": 0}}, "top": {"r²SCAN+rVV10": {"a_b_c_A": [5.202, 5.054, 5.049], "volume_per_cation_site_A3": 33.18, "by_element": {"Mg": {"coordination": 6.0, "bond_A": 2.156, "bader_charge_e": 1.78}, "Hf": {"coordination": 6.4, "bond_A": 2.124, "bader_charge_e": 2.74}, "Mo": {"coordination": 4.3, "bond_A": 1.825, "bader_charge_e": 2.84}, "O": {"coordination": 3.1, "bond_A": 2.109, "bader_charge_e": -1.35}}, "mean_anion_shifts_from_fluorite_A": {"tetragonal_along_a": 0.3, "polar_along_c": -0.065, "antipolar_along_c": -0.048}}, "gap_eV": {"r²SCAN+rVV10": 2.54, "HSE06": 3.56}}}, "changes": {"from": "HfO2, stress-free", "the barrier to uniform reversal by the tetragonal structure, in meV per formula unit": {"r²SCAN+rVV10": -21.6, "r²SCAN": -24.8, "PBEsol": -19.4, "LDA": -17.2, "HSE06": -26.8, "methods_agree_on_the_sign": "yes"}, "the barrier to uniform reversal with the layers changing roles, in meV per formula unit": {"r²SCAN+rVV10": -21.3, "r²SCAN": -21.7, "PBEsol": -20.3, "LDA": -20.0, "HSE06": -23.2, "methods_agree_on_the_sign": "yes"}, "the barrier to uniform reversal across the cation planes, in meV per formula unit": {"r²SCAN+rVV10": -7.7, "r²SCAN": -8.7, "PBEsol": -9.4, "LDA": -9.4, "HSE06": -11.0, "methods_agree_on_the_sign": "yes"}, "the barrier on the lowest free path found, in meV per formula unit": {"methods_agree_on_the_sign": "yes", "note": "The two paths lead to different reversed states, by different routes, which the methods can rank differently."}, "the polarisation that reverses by the tetragonal structure, in μC/cm²": {"r²SCAN+rVV10": -0.4, "r²SCAN": -1.2, "PBEsol": -0.7, "LDA": -0.3, "methods_agree_on_the_sign": "too close to tell"}, "the polarisation that reverses across the cation planes, in μC/cm²": {"r²SCAN+rVV10": 0.8, "r²SCAN": 1.5, "PBEsol": 1.1, "LDA": 0.7, "methods_agree_on_the_sign": "yes"}}, "r²SCAN+rVV10_structure_at_the_top_by_the_tetragonal_structure": {"cell_A": [[10.424, 0.0, 0.0], [0.0, 10.088, 0.0], [0.0, 0.0, 10.103]], "fractional_positions": {"Mg": "0.0090 0.0033 0.0172", "Hf": "0.0105 0.0075 0.5152; 0.9866 0.2430 0.2534; 0.0044 0.2457 0.7686; 0.9955 0.5005 0.0099; 0.9938 0.5053 0.5180; 0.9904 0.7556 0.2634; 0.9977 0.7594 0.7792; 0.2365 0.0073 0.2555; 0.2432 0.9947 0.7648; 0.2536 0.2393 0.0039; 0.2595 0.2423 0.5157; 0.2400 0.4999 0.7606; 0.2625 0.7474 0.0103; 0.2473 0.7478 0.5130; 0.5007 0.0027 0.0135; 0.5033 0.9920 0.5105; 0.5006 0.2446 0.2710; 0.4953 0.2464 0.7635; 0.5124 0.5079 0.0063; 0.5131 0.4952 0.5129; 0.5002 0.7497 0.2561; 0.4924 0.7427 0.7529; 0.7445 0.0060 0.2610; 0.7483 0.0056 0.7705; 0.7522 0.2433 0.0094; 0.7604 0.2461 0.5157; 0.7436 0.5033 0.2620; 0.7498 0.5052 0.7629; 0.7585 0.7584 0.0121; 0.7606 0.7585 0.5218", "Mo": "0.2328 0.5023 0.2623", "O": "0.1451 0.1477 0.1478; 0.1031 0.1462 0.3957; 0.1530 0.1242 0.6427; 0.1104 0.1289 0.8934; 0.0817 0.3979 0.1597; 0.1696 0.3986 0.3956; 0.0963 0.3756 0.6380; 0.1523 0.3794 0.8983; 0.1582 0.6299 0.1530; 0.0935 0.6382 0.3954; 0.1467 0.6266 0.6426; 0.1047 0.6284 0.9001; 0.0943 0.8860 0.1581; 0.1648 0.8973 0.4096; 0.0960 0.8795 0.6506; 0.1582 0.8713 0.8954; 0.3941 0.1343 0.1351; 0.3543 0.1063 0.3887; 0.4022 0.1176 0.6355; 0.3554 0.1104 0.8869; 0.3225 0.3810 0.1729; 0.4147 0.3476 0.4227; 0.3410 0.3560 0.6692; 0.4099 0.3550 0.9220; 0.4027 0.6286 0.1284; 0.3329 0.6026 0.3744; 0.3957 0.6147 0.6262; 0.3550 0.6131 0.8816; 0.3461 0.8757 0.1520; 0.4123 0.8402 0.4133; 0.3442 0.8612 0.6551; 0.4108 0.8565 0.9058; 0.6429 0.1367 0.1451; 0.6044 0.1225 0.3935; 0.6520 0.1319 0.6455; 0.6014 0.1348 0.8967; 0.5779 0.3912 0.1591; 0.6605 0.3746 0.3989; 0.5958 0.3829 0.6569; 0.6593 0.3903 0.9052; 0.6522 0.6310 0.1308; 0.5893 0.6143 0.3736; 0.6483 0.6265 0.6293; 0.6063 0.6353 0.8793; 0.5936 0.8889 0.1512; 0.6576 0.8771 0.3981; 0.5980 0.8787 0.6500; 0.6554 0.8931 0.9064; 0.8885 0.1151 0.1345; 0.8551 0.1196 0.3879; 0.9051 0.1317 0.6345; 0.8524 0.1359 0.8773; 0.8378 0.3683 0.1410; 0.9117 0.3710 0.3914; 0.8454 0.3835 0.6350; 0.9040 0.3776 0.8851; 0.9028 0.6195 0.1417; 0.8411 0.6214 0.3942; 0.9000 0.6315 0.6448; 0.8537 0.6259 0.8913; 0.8347 0.8553 0.1703; 0.9130 0.8658 0.4138; 0.8485 0.8761 0.6593; 0.9037 0.8743 0.9110"}}, "run_times": ["tighter r²SCAN+rVV10 relaxations of the phases in our DFT code, 15 runs (96 atoms): 70 to 138 s each on 8 vCPUs (AMD EPYC 9755, Intel Xeon 6975P-C).", "one route's r²SCAN+rVV10 relaxations and elastic bands in our DFT code, with starts and steps from PET-MAD, 4 runs (96 atoms): 937 to 1,461 s each on 8 vCPUs (AMD EPYC 9755).", "a search for paths with PET-MAD, and its r²SCAN+rVV10 saddles in our DFT code, 2 runs (96 atoms): 1,389 to 1,838 s each on 16 vCPUs (AMD EPYC 9755, Intel Xeon 6975P-C).", "r²SCAN+rVV10 single points in our DFT code, with a search for lower electronic states and Bader charges (96 atoms): 2,561 s on 8 vCPUs (AMD EPYC 9755).", "the phases, bands and saddle relaxed again in r²SCAN, in our DFT code, with steps from PET-MAD (96 atoms): 3,316 s on 8 vCPUs (AMD EPYC 9755).", "tighter r²SCAN relaxations of the phases in our DFT code (96 atoms): 440 s on 8 vCPUs (AMD EPYC 9755).", "r²SCAN single points in our DFT code, with a search for lower electronic states (96 atoms): 1,100 s on 8 vCPUs (AMD EPYC 9755).", "the phases, bands and saddle relaxed again in PBEsol, in our DFT code, with steps from PET-MAD (96 atoms): 2,081 s on 8 vCPUs (AMD EPYC 9755).", "tighter PBEsol relaxations of the phases in our DFT code (96 atoms): 288 s on 8 vCPUs (AMD EPYC 9755).", "PBEsol single points in our DFT code, with a search for lower electronic states (96 atoms): 271 s on 8 vCPUs (AMD EPYC 9755).", "the phases, bands and saddle relaxed again in LDA, in our DFT code, with steps from PET-MAD (96 atoms): 2,711 s on 8 vCPUs (AMD EPYC 9755).", "tighter LDA relaxations of the phases in our DFT code (96 atoms): 402 s on 8 vCPUs (AMD EPYC 9755).", "LDA single points in our DFT code, with a search for lower electronic states (96 atoms): 342 s on 8 vCPUs (AMD EPYC 9755).", "HSE06 single points in our DFT code, with a search for lower electronic states, 2 runs (96 atoms): 82 to 83 s each on one H100.", "r²SCAN+rVV10 single points in our DFT code, with a search for lower electronic states and Berry phases (96 atoms): 2,604 s on 8 vCPUs (AMD EPYC 9755).", "r²SCAN single points in our DFT code, with a search for lower electronic states and Berry phases (96 atoms): 2,953 s on 8 vCPUs (AMD EPYC 9755).", "PBEsol single points in our DFT code, with a search for lower electronic states and Berry phases (96 atoms): 812 s on 8 vCPUs (AMD EPYC 9755).", "LDA single points in our DFT code, with a search for lower electronic states and Berry phases (96 atoms): 805 s on 8 vCPUs (AMD EPYC 9755).", "r²SCAN+rVV10 single points in our DFT code, with a search for lower electronic states, 3 runs (96 atoms): 307 to 394 s each on 8 vCPUs (AMD EPYC 9755)."]}